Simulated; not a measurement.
{"formula": "FeRh5", "space_group": "Cmmm", "property": "Bader charges", "method": {"name": "r²SCAN, with Bader's analysis of the density", "program": "our DFT code", "known_error": "In our tests on over 100 crystals, our DFT code's and VASP's mean charges of an element differed by 0.01 e in the median, and by about 0.3 e at most, in perchlorates, where our DFT code's match a calculation with all the electrons."}, "notes": ["Sites are numbered by element in the order of the structure's list, and are given only where an element's atoms differ by 0.05 e or more.", "A Bader charge is not an oxidation state: in a salt it's usually smaller, and in an alloy it also counts how the atoms share the space.", "Our own script averages the atoms' charges, and gives any maximum of the density on a bond between two like atoms of a non-metal or metalloid to those atoms.", "Electrons between the atoms, as in an electride, count as an atom's unless the density has a maximum there.", "The remaining notes are on the crystal's structure and ground state.", "r²SCAN puts the magnetic metals Cr, Fe and Co too low in energy beside many of their compounds, so one that has been made can seem unstable, most of all where that element is among its competing phases.", "r²SCAN can give a metal moments that are too large, or that the real one lacks, and can choose the wrong order."], "values": {"mean_charges_e": {"Fe": 0.77, "Rh": -0.15}, "charges_of_unlike_sites_e": {"Rh1": -0.22, "Rh2": -0.13, "Rh3": -0.15}, "mean_basin_volumes_Å3": {"Fe": 9.9, "Rh": 14.3}}, "structure": {"cell": {"a": 3.778, "b": 11.361, "c": 3.784}, "sites": [["Fe", "2a", 0, 0, 0], ["Rh", "2c", 0.5, 0, 0.5], ["Rh", "4i", 0, 0.335, 0], ["Rh", "4j", 0, 0.1652, 0.5]], "relaxed_in": "r²SCAN", "starting_structure": "a calculated one from the Open Quantum Materials Database"}, "ground_state": {"method": "r²SCAN", "program": "our DFT code", "energy_above_hull_meV_per_atom": 24, "magnetic_order": "antiferromagnetic"}, "run_times": {"this_property": ["Our DFT code, r²SCAN single point with Bader charges (12 atoms, 540 k-points, spin-polarised): 31 s on 16 vCPUs (AMD EPYC)."]}}